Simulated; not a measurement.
{"formula": "TiO2", "space_group": "Pbca", "property": "electric field gradients and quadrupole couplings", "method": {"name": "r²SCAN", "program": "dft", "known_error": "In our tests on 74 crystals, 83 quadrupole couplings of various elements lay typically 10% from the measured ones, and within 25% four times in five, though small ones can be far off."}, "notes": ["The gradients are for atoms at rest. Vzz is the tensor's principal value of largest size. A coupling is the size of eQVzz/h, for the isotope's tabulated quadrupole moment Q (Stone, IAEA, INDC(NDS)-0833, 2021). A site's number counts its element's sites in the structure's order.", "The remaining notes are on the crystal's structure and ground state.", "The gap in r²SCAN is typically 20 to 30% too narrow, by our tests."], "caution": "Some of these results are doubtful; see the notes after them.", "structure": {"cell": {"a": 5.136, "b": 9.188, "c": 5.453}, "sites": [["Ti", "8c", 0.1382, 0.129, 0.0945], ["O", "8c", 0.0354, 0.7303, 0.11], ["O", "8c", 0.1829, 0.5102, 0.3509]], "relaxed_in": "r²SCAN", "starting_structure": "a measured one from the Crystallography Open Database"}, "values": {"sites": {"Ti": {"Vzz_1e21_V_per_m2": -1.99, "asymmetry": 0.92, "Vzz_axis": "at 40° to its shortest bond (to O)", "isotope": "49Ti", "quadrupole_coupling_size_MHz": 11.9, "highest_NQR_line_MHz": 2.32}, "O1": {"Vzz_1e21_V_per_m2": -2.52, "asymmetry": 0.8, "isotope": "17O", "quadrupole_coupling_size_MHz": 1.56, "highest_NQR_line_MHz": 0.427}, "O2": {"Vzz_1e21_V_per_m2": 2.12, "asymmetry": 0.92, "isotope": "17O", "quadrupole_coupling_size_MHz": 1.31, "highest_NQR_line_MHz": 0.351}}}, "measured": ["Measured on TiO2 (P42/mnm): field gradient asymmetry 0.19 (for Ti, at room temperature, by nuclear magnetic resonance, on a powder).", "Measured on TiO2 (I41/amd): quadrupole coupling 4.79 MHz (for Ti, for ⁴⁹Ti, at room temperature, by nuclear magnetic resonance, on a powder)."], "ground_state": {"method": "r²SCAN", "program": "dft", "energy_above_hull_meV_per_atom": 0, "magnetic_order": "none"}, "notes_on_the_results": {"notes": ["Where the asymmetry is near 1, Vzz's sign and axis say little."]}, "run_times": {"this_property": ["r²SCAN single point with electric field gradients (24 atoms, 150 k-points): 14 s on 4 vCPUs (AMD EPYC)."]}}